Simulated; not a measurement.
{"formula": "Hf6NiAs2", "space_group": "P-62m", "property": "orbital make-up of the electronic states", "method": {"name": "r²SCAN, with Löwdin's projections of the states", "program": "our DFT code", "known_error": "In our tests on 61 crystals, our DFT code and VASP agreed within 0.05 eV on a centre and 1 point on a share nine times in ten, but another choice of orbitals often changes a share by 10 to 60% of itself, and typically moves a centre by 0.1 eV, or by 0.3 for an early metal's d and 0.7 for a metal's p."}, "notes": ["Our DFT code projects the states on free atoms' orbitals, made orthogonal by Löwdin's method, and our own script averages over energy, so counts and shares are approximate.", "A shell's centre is the mean energy of the middle 80% of its filled states, over all its element's atoms, and its marks are the means around their 10% and 90% points. Its count includes its share of the bonds, so a formally empty shell has one too.", "Energies are from the Fermi level, and states are counted down to −12 eV, or −17 for Hf 5d, As 4s and As 4p. A shell may have gaps between its marks, so its centre is a mean and needn't be a level. Weight in a distant band can pull a mark far out, and the centre too.", "Densities of states are of both spins, and are converged to about 5%, except beside narrow peaks and in dips. Those at the Fermi level are averaged over about 0.1 eV, so beside a steep edge they take in its tail.", "The rest of the states lies in shells that aren't named, such as most elements' outer s, or in no orbital, as between the atoms. Most metals' empty p shells aren't projected on, so their neighbours' counts and shares take in part of that weight.", "These states are calculated without spin–orbit coupling, which would split Hf 5d."], "values": {"filled_shells": {"Hf 5d": {"electrons_per_atom": 3.1, "centre_eV": -2.08, "lower_mark_eV": -5.6, "upper_mark_eV": -0.4}, "Ni 3d": {"electrons_per_atom": 8.7, "centre_eV": -2.86, "lower_mark_eV": -3.4, "upper_mark_eV": -1.4}, "As 4s": {"electrons_per_atom": 1.5, "centre_eV": -12.05, "lower_mark_eV": -12.7, "upper_mark_eV": -9.2}, "As 4p": {"electrons_per_atom": 3.7, "centre_eV": -4.18, "lower_mark_eV": -5.9, "upper_mark_eV": -1.9}}, "states_at_the_fermi_level_per_eV_per_atom": 0.58, "mean_states_per_eV_per_atom_in_ranges_from_the_fermi_level": {"−1.5 to 0 eV": 0.84, "−0.3 to 0 eV": 0.58, "0 to 0.3 eV": 0.55, "0 to 1.5 eV": 0.59}, "shares_at_the_fermi_level_percent": {"Hf 5d": 81, "Ni 3d": 8, "As 4p": 3, "the rest": 8}, "states_at_the_fermi_level_per_eV_per_atom_of_its_element": {"Hf 5d": 0.7, "Ni 3d": 0.4, "As 4s": 0.008, "As 4p": 0.065}}, "structure": {"cell": {"a": 7.406, "c": 3.545}, "sites": [["Hf", "3f", 0.4087, 0, 0], ["Hf", "3g", 0.7526, 0, 0.5], ["Ni", "1a", 0, 0, 0], ["As", "2d", "1/3", "2/3", 0.5]], "relaxed_in": "r²SCAN", "starting_structure": "a calculated one from the Alexandria database"}, "ground_state": {"method": "r²SCAN", "program": "our DFT code", "energy_above_hull_meV_per_atom": 0, "magnetic_order": "none"}, "notes_on_the_results": {"notes": ["Within 1.5 eV of the Fermi level the density of states, per eV and atom and averaged over about 0.1 eV, is highest (1.17) at −0.65 eV. It stays above half of that from −1.73 to −0.23 eV, which reaches beyond those 1.5 eV. Within 1.5 eV of the Fermi level it is lowest (0.44) at +0.40 eV."]}, "run_times": {"this_property": ["Our DFT code, r²SCAN single point with density of states (9 atoms, 360 k-points, 1,900-point k-mesh for the density of states): 37 s on 16 vCPUs (AMD EPYC)."]}}